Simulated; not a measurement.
{"formula": "Na2TiSnF8", "space_group": "Cmmm", "property": "relaxed structure and formation energy", "method": {"name": "r²SCAN", "program": "dft", "known_error": "On oxides and halides in our tests, it missed measured formation enthalpies by 0.07 eV per atom and volumes by 1% on average. Its competing phases and elements may have used any of our builds. Put on one zero, their energies agreed within 0.13 meV per atom in nine of ten, but about one magnetic run in fifty ended in another state."}, "notes": ["A learned potential took the relaxation's first steps, and DFT finished it. No distortion of lower symmetry was looked for, except any that an order of spins or orbitals brings, so the crystal may be unstable against one.", "The values with spin–orbit coupling rest on a further run, with no atom moved. All the others leave it out.", "The hull is built from a list of measured and predicted phases of these elements, in the same method. Most of those were relaxed by a learned potential and then loosely by DFT, which in a few left the potential's cell as it was.", "In our tests the cohesive energies of 22 transition metals missed by 0.4 eV per atom on average, and a compound carries its elements' errors in proportion.", "A label such as F1 counts that element's sites, in the structure's order.", "Our list of phases has no other structure of this formula, so none was compared.", "The gap of a halide in r²SCAN is typically 25 to 35% too narrow, by our tests."], "values": {"formation_energy_eV_per_atom": -3.11, "energy_above_hull_meV_per_atom": 91, "cohesive_energy_eV_per_atom": 4.54, "band_gap_eV": 1.73, "gap_is_direct": false, "least_direct_gap_eV": 1.75, "density_g_per_cm3": 3.41, "volume_Å3_per_atom": 14.81, "magnetic_order": "none", "formation_energy_with_spin_orbit_eV_per_atom": -3.107, "band_gap_with_spin_orbit_eV": 1.73, "least_direct_gap_with_spin_orbit_eV": 1.74, "dimensions_of_bonding": 3, "is_polar": false, "nearest_neighbours_Å": {"Ti–F": 1.87, "Sn–F": 2.19, "Na–F": 2.25}, "neighbours": {"Na": "6 F (2 at 2.25, 2 at 2.28 and 2 at 2.42 Å) [NaF₆ octahedron, angles 73 to 100°]", "Ti": "6 F (2 at 1.87 and 4 at 1.89 Å) [TiF₆ octahedron, angles 87 to 93°]", "Sn": "6 F (2 at 2.19 and 4 at 2.54 Å, the nearest two 180° apart)", "F1": "1 Ti at 1.87 Å and 2 Na at 2.42 Å", "F2": "1 Sn at 2.19 Å and 2 Na at 2.25 Å", "F3": "1 Ti at 1.89 Å, 1 Na at 2.28 Å and 1 Sn at 2.54 Å"}, "shortest_distances_of_other_pairs_Å": {"Na–Na": 3.5, "Ti–Sn": 3.55, "Na–Ti": 3.94, "Na–Sn": 3.96}, "lowest_mixture_of_other_formulas": [{"formula": "Na2TiF6", "space_group": "P321", "share_of_atoms": 0.675, "formation_energy_eV_per_atom": -3.466, "structure_is_from": "the Materials Project"}, {"formula": "TiSn6F16", "space_group": "C2/c", "share_of_atoms": 0.192, "formation_energy_eV_per_atom": -2.697, "structure_is_from": "the Materials Project"}, {"formula": "NaSn2F5", "space_group": "P4_2/nbc", "share_of_atoms": 0.133, "formation_energy_eV_per_atom": -2.584, "structure_is_from": "the Materials Project"}], "energy_above_that_mixture_meV_per_atom": 91}, "structure": {"cell": {"a": 7.06, "b": 7.085, "c": 7.107}, "sites": [["Na", "4k", 0, 0, 0.2465], ["Ti", "2b", 0.5, 0, 0], ["Sn", "2c", 0.5, 0, 0.5], ["F", "4g", 0.2356, 0, 0], ["F", "4h", 0.1904, 0, 0.5], ["F", "8n", 0, 0.3174, 0.1931]], "relaxed_in": "r²SCAN", "before_relaxation": {"source": "a calculated one from the Alexandria database", "space_group": "Cmmm", "cell": {"a": 7.193, "b": 7.263, "c": 7.175}, "sites": [["Na", "4k", 0, 0, 0.2474], ["Ti", "2b", 0.5, 0, 0], ["Sn", "2c", 0.5, 0, 0.5], ["F", "4g", 0.2379, 0, 0], ["F", "4h", 0.1923, 0, 0.5], ["F", "8n", 0, 0.3194, 0.1936]]}}, "notes_on_the_results": {"notes": ["Through its 6 F, Na shares edges with 2 Na, and corners with 4 Ti and 4 Sn. Through its 6 F, Ti shares edges with 2 Sn, and corners with 8 Na. Through its 6 F, Sn shares edges with 2 Ti, and corners with 8 Na.", "The formation energy is relative to bcc Na, ω-Ti (lower in r²SCAN than its usual form), grey Sn and F₂ molecules.", "No moments survive from a start with parallel spins.", "The band gap is indirect, from the zone-boundary point k = (0.5, 0.5, 0.5) to the zone-boundary point k = (0, 0, 0.5). The least direct gap lies at the zone-boundary point k = (0.5, 0.5, 0.5). Here k is in the reciprocal axes of the conventional cell."]}, "run_times": {"relaxation_and_ground_state": ["The learned potential PET-MAD, first guess at the structure, which DFT may not use (12 atoms): 9 s on 4 vCPUs (AMD EPYC).", "r²SCAN single point, 3 runs (12 atoms): from 4 s (32 k-points) to 9 s (216 k-points) on 4 vCPUs (AMD EPYC), summing to 19 s.", "r²SCAN relaxation (12 atoms, 72 k-points, 4 steps): 9 s on 4 vCPUs (AMD EPYC).", "r²SCAN single point with band energies, 2 runs (12 atoms, 72 k-points): 5 s (bands at 9 k-points) and 8 s (bands at 57 k-points) on 4 vCPUs (AMD EPYC).", "r²SCAN+SOC single point with band energies (12 atoms, 32 k-points, bands at 12 k-points): 4 s on 16 vCPUs (AMD EPYC).", "Together these used 4.4 vCPU-minutes."]}}